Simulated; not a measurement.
{"formula": "BaSr3Cl8", "space_group": "Pm-3m", "property": "refractive index and optical absorption", "method": {"name": "r²SCAN+rVV10 by independent particles, moved to HSE06's gap, without excitons, local fields, phonons or spin–orbit coupling", "program": "dft", "known_error": "In our tests on 54 crystals with direct gaps over 1.2 eV, it missed the refractive index measured below the gap by 3% on average, while Abbe numbers were about a quarter too high, and absorption near the edge was often only half the measured."}, "notes": ["The onsets rest on HSE06's gap, which is too narrow in such halides, and leave out excitons, which lower a real edge and so take back part of that error. In our tests on five, that gap lay from 1.5 eV under the measured edge of absorption to 0.3 above it.", "The remaining notes are on the crystal's structure and ground state.", "The gap of a halide in r²SCAN+rVV10 is typically 25 to 35% too narrow, by our tests."], "values": {"refractive_index_at_long_wavelengths": 1.7, "electronic_permittivity": 2.88, "refractive_index_at_589_nm": 1.72, "abbe_number": 49, "onset_of_direct_absorption_at_1_per_μm_eV": 6.95, "onset_above_band_gap_eV": 0.36, "onset_of_direct_absorption_at_10_per_μm_eV": 7.69, "direct_absorption_at_589_nm_per_μm": 0, "efficiency_of_an_ideal_solar_cell_0.5_μm_thick_by_direct_absorption_percent": 0.0}, "structure": {"cell": {"a": 7.039}, "sites": [["Ba", "1a", 0, 0, 0], ["Sr", "3c", 0, 0.5, 0.5], ["Cl", "8g", 0.2552, 0.2552, 0.2552]], "relaxed_in": "r²SCAN+rVV10", "starting_structure": "a calculated one from the Alexandria database"}, "ground_state": {"method": "r²SCAN+rVV10", "program": "dft", "energy_above_hull_meV_per_atom": 19, "magnetic_order": "none"}, "notes_on_the_results": {"notes": ["Every transition is moved up by 0.89 eV, which makes the least direct gap 6.59 eV, as in HSE06. That is also its band gap.", "The transition across r²SCAN+rVV10's least direct gap, at Γ, is forbidden or nearly so: its Kane energy 2|p|²/m is under 0.01 eV. The first transition at that point whose mean Kane energy is 1 eV or more lies 0.35 eV higher.", "Direct absorption that is under 1 per μm, but can still matter in a thick piece, begins at the least direct gap of 6.59 eV.", "Up to 14 eV, the mean ε₂, smoothed by 0.1 eV, has peaks of 7.5 at 9.2 eV and 4.7 at 11.1 eV."]}, "run_times": {"this_property": ["HSE06 single point with band energies (12 atoms, 3×3×3 k-mesh, bands at 2 k-points): 7 s on 16 vCPUs (AMD EPYC).", "r²SCAN+rVV10 single point with independent-particle optics (12 atoms, 54 k-points, 135 bands, k·p interpolation between the k-points): 54 s on 4 vCPUs (Intel Xeon).", "r²SCAN+rVV10 single point with independent-particle optics (12 atoms, 54 k-points, 1 k-point for the optics, 59 empty bands): 28 s on 4 vCPUs (Intel Xeon).", "Together these used 7.3 vCPU-minutes."]}}